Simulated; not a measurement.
{"fragment": "SiH3CH3", "formula": "SiCH6", "covered_by": "F*, 21 in the cell, or 16.9 a nm²", "face": "tetragonal WSi₂(112)", "about": "Part of a network of reactions for the thermal atomic layer deposition of WSi2 on itself. The slab was cut from the crystal at rev-vdW-DF2's lattice (a = 3.226, c = 7.858 Å), and is 8.4 Å thick, with its lowest 57% of atoms held and Si outermost. In rev-vdW-DF2 it had the lowest surface energy of 19 endings of 9 low-index faces that aren't polar, each in its smallest cell, at chemical potentials midway between those of the film's equilibria with its two neighbouring solids. In rev-vdW-DF2's tests of this slab with Cl, CO and an adatom, a finer k-mesh than the energies' moved an energy of adsorption by up to 0.005 eV (0.3%), a wider cell (where the site was the same) by 0.04 eV (2.4%), and more held layers by 0.09 eV (5.5%), where the percentages are of those energies' mean size. Its outer atoms shift off their symmetric places, in patterns that lie within 0.02 eV a cell of one another. The film is taken to be this form of the crystal, though it may grow in another, or be amorphous.", "method": "Plane-wave PAW DFT in our DFT code. rev-vdW-DF2 made the structures and vibrations, from starts that learned potentials proposed, and r²SCAN+rVV10, optB88-vdW and RPBE are single points on those structures. optB88-vdW is close kin to rev-vdW-DF2, so their agreement shows little. RPBE has no dispersion, so it binds large fragments too weakly, to the slab and to each other. A star marks what is adsorbed. Energies are electronic, with no zero-point energy unless they say so. PET-MAD ran with D3 dispersion. The slab is W24Si60, with its lowest 48 atoms held, in a cell of 1.24 nm² by 27.5 Å, with a dipole correction. Its k-mesh is 2×2 shifted for structures and 3×3 for energies, which are extrapolated from a Gaussian smearing of 0.2 eV. Each energy had a search for lower electronic states. rev-vdW-DF2's also tested for a magnet, and the other methods have spin only where it found one. In a bond or a structure the slab's atoms are marked (s) and the layer's (l), and z is from the slab's highest atom under the layer alone. Atoms count as bonded within 1.22 times the sum of their covalent radii plus 0.1 Å, and hollows of different stacking aren't told apart. Wavenumbers are with the slab held still, so by the reduced mass the stretch of a bond to one of its atoms is too low, by up to about half where that atom is much the lighter. The layer is held still too, so the stretch of a heavy atom's bond to one of its light atoms can be several times too low. The layer's copies are spectators, and whatever the equation names is added to them. Every structure has that same count, which stay whole on the slab but are arranged anew, and its energy is taken against the layer alone, as its own search arranged it, which needn't be the lowest way. What is added can squeeze the spectators into the rest of a small cell, which can cost more than on a wide face at this coverage. Only a metal atom that is added, bare or in a complex, may bond to spectators, and not if one of its ligands is their like. Any other bond to one counts as another species, and so as another step. Whether such a layer would form, or last at a process's temperature, isn't tested here.", "the_layer_alone_in_rev-vdW-DF2": {"copies_by_their_bonds": {"F to 1 Si": 13, "F to 1 Si and 1 W": 4, "F to 2 Si": 4}, "it_rebuilds_the_face": "It moves atoms of the slab by up to about 1.4 Å."}, "known_errors": ["Against 9 binding energies of H, O and small molecules on Ru, Rh and Ir, derived from measurements, the mean absolute error was 0.33 eV (29% of the mean size) in rev-vdW-DF2, 0.49 (43%) in r²SCAN+rVV10, 0.33 (29%) in optB88-vdW and 0.29 (25%) in RPBE. In rev-vdW-DF2, all of them were too strong. RPBE's error is mostly that of NH₃ and two alkanes, which it binds too weakly or not at all. In rev-vdW-DF2, 7 differences between them of over 0.2 eV (0.61 on average) were 25% off, and 100% had the right sign. So rev-vdW-DF2 missed our pass mark (0.2 eV and 25%, with differences under 50% off and 85% right in sign). Trends between faces are barely tested. No measured case had a halogen, a precursor or a large ligand, or was on Mo or a compound.", "That check is of clean faces. Among spectators only two values were checked, water's binding among O on Ru and CO's barrier to burning among O on Rh (with 0.44 of a layer, against the measured 0.5), and the mean absolute error was 0.18 eV (20% of the mean size) in rev-vdW-DF2, 0.33 (37%) in r²SCAN+rVV10, 0.18 (21%) in optB88-vdW and 0.27 (30%) in RPBE. These are too few for a pass.", "A lower arrangement may exist. A fragment that is no step's reactant has seldom had such a start.", "Of 161 random states and tops on covered faces, a search twice as long from another seed found one lower by over 0.1 eV for 29 (18%), by 1.12 eV at most, and only a higher one for 25. It found one for 1 of the 2 that had none.", "In 14 random cases with no spin in the narrower cells, VASP's r²SCAN+rVV10 gave the saddles' heights over their two ends within 0.008 eV of this program's on average (1.0% of their mean size), and 0.04 eV at worst."], "search": "The learned potential PET-MAD relaxed 112 starts, and then 64 changes to the lowest. The starts brought the free molecule down onto the layer or into a hole in it, or took its poses from the clean face, so a lower form may lie behind a barrier. Some were set aside, as one of the slab's atoms left its site (38 starts). Another learned potential relaxed the lowest again. DFT relaxed 5 of the proposed structures.", "reaction": "SiH3CH3(g) → SiH3CH3*", "its_energy_eV": {"covered": {"rev-vdW-DF2": -0.31, "r²SCAN+rVV10": -0.34, "optB88-vdW": -0.43, "RPBE": 0.2, "range": "0.63 eV, 197% of their mean size (0.12 eV without RPBE)", "signs": "differ, but only by RPBE's"}, "clean": {"rev-vdW-DF2": -0.31, "r²SCAN+rVV10": -0.32, "optB88-vdW": -0.38, "RPBE": 0.15}}, "rise_from_the_clean_face_eV": {"rev-vdW-DF2": 0.0, "r²SCAN+rVV10": -0.02, "optB88-vdW": -0.05, "RPBE": 0.05, "range": "0.10 eV, of values near zero (0.05 eV without RPBE)", "signs": "differ, but only by RPBE's"}, "in_rev-vdW-DF2": {"bonded": "it lies clear of the slab", "bonded_on_the_clean_face": "no bond to the slab", "bonds_to_the_slab_Å": "none, and the nearest contact is 3.05 Å", "own_bonds_Å": {"C1–H2": 1.1, "C1–H3": 1.1, "C1–H4": 1.1, "C1–Si5": 1.87, "Si5–H6": 1.49, "Si5–H7": 1.49, "Si5–H8": 1.5}, "bader_charge_e": 0.05, "bader_charges_e": {"C1": -0.72, "H2": 0.03, "H3": 0.03, "H4": 0.02, "Si5": 2.67, "H6": -0.65, "H7": -0.66, "H8": -0.66}, "work_function_eV": {"the_layer_alone": 6.62, "with_it": 6.39}, "wavenumbers_cm-1": "42 46 58 63 90 158 248 512 530 688 861 864 912 925 942 1248 1413 1414 2116 2158 2167 2955 3029 3034", "to_the_nearest_spectators_Å": ["H8–F(l) 2.64", "H3–F(l) 2.68", "H8–F(l) 2.71"], "structure_Å": "C1 0.00 0.00 3.33; H2 -0.04 0.96 2.79; H3 -0.94 -0.54 3.15; H4 0.06 0.21 4.41; Si5 1.48 -1.00 2.78; H6 2.76 -0.28 3.00; H7 1.54 -2.33 3.46; H8 1.38 -1.28 1.31; F(l) -0.08 -2.93 -0.15; F(l) -2.04 -1.98 1.17; F(l) -0.63 -0.63 -0.38"}, "notes_on_the_results": {"doubts": ["SiH3CH3*, with the layer, moves an atom of the slab by about 1.16 Å, so it doesn't simply lie on the face as that was cut."]}, "run_times": ["a search for a fragment's layers with the learned potential PET-MAD (113 atoms): 4,293 s on 16 vCPUs (AMD EPYC).", "anneals by molecular dynamics, and relaxations with a learned potential, and not DFT (105 atoms): 107 s on one shared H100.", "relaxations with a learned potential, and not DFT, 2 runs (105 to 113 atoms): 2 to 3 s each on one shared H100.", "rev-vdW-DF2 relaxation of a slab in our DFT code, 10 runs (105 to 113 atoms): 77 to 575 s each on 16 vCPUs (AMD EPYC, Intel Xeon).", "rev-vdW-DF2 single point on a slab in our DFT code, with a search for lower electronic states, 6 runs (105 to 113 atoms): 25 to 655 s each on 16 vCPUs (AMD EPYC, Intel Xeon).", "a search for a fragment's poses with the learned potential PET-MAD (92 atoms): 195 s on 16 vCPUs (AMD EPYC).", "a search for a fragment's poses among spectators with the learned potential PET-MAD (113 atoms): 913 s on 16 vCPUs (AMD EPYC).", "r²SCAN+rVV10 single point on a slab in our DFT code, with a search for lower electronic states, 3 runs (105 to 113 atoms): 225 to 278 s each on 16 vCPUs (Intel Xeon).", "optB88-vdW single point on a slab in our DFT code, with a search for lower electronic states, 3 runs (105 to 113 atoms): 53 to 119 s each on 16 vCPUs (AMD EPYC, Intel Xeon).", "RPBE single point on a slab in our DFT code, with a search for lower electronic states, 3 runs (105 to 113 atoms): 44 to 97 s each on 16 vCPUs (Intel Xeon).", "rev-vdW-DF2 force constants of an adsorbate by finite differences in our DFT code, 2 runs (113 atoms): 572 to 589 s each on 16 vCPUs (Intel Xeon)."]}